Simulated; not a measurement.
{"formula": "Cs3IO5", "space_group": "Cmcm", "property": "dielectric response", "method": {"name": "r²SCAN perturbation theory, at 0 K", "program": "dft", "known_error": "In our tests against measurements, in r²SCAN, electronic permittivities of main-group and closed-shell compounds were typically 4% too high (65 crystals), and static ones under 20 were 4% off (85, mostly measured at room temperature)."}, "notes": ["The indices and the reflectance, at normal incidence, hold well below the gap and above the vibrations, and the polarisability is by Clausius and Mossotti's relation. A single permittivity is a mean over directions, and the single index and the reflectance follow from the mean electronic permittivity. The principal indices are listed lowest first, and the birefringence is their spread.", "Tensors have x along a and y in the plane of a and b, and a Born tensor is that of the atom at its site's listed position, with a row for each direction of the field. An element's sites are numbered in the structure's order.", "The listed frequencies are harmonic, at Γ and transverse, with each degenerate set given once. Stability away from Γ wasn't calculated.", "The values leave out spin–orbit coupling.", "The remaining notes are on the crystal's structure and ground state.", "The gap in r²SCAN is typically 20 to 30% too narrow, by our tests."], "structure": {"cell": {"a": 9.696, "b": 8.817, "c": 9.321}, "sites": [["Cs", "4c", 0, 0.2008, 0.25], ["Cs", "8e", 0.2711, 0, 0], ["I", "4c", 0, 0.7415, 0.25], ["O", "4c", 0, 0.5339, 0.25], ["O", "8f", 0, 0.1685, 0.5722], ["O", "8g", 0.1921, 0.7481, 0.25]], "relaxed_in": "r²SCAN", "starting_structure": "a calculated one from the Materials Cloud three-dimensional crystals database, as copied in the data set Massive Atomic Diversity"}, "values": {"static_permittivity": 8.46, "electronic_permittivity": 2.9, "ionic_permittivity": 5.56, "refractive_index": 1.7, "principal_refractive_indices": [1.678, 1.707, 1.726], "birefringence": 0.048, "reflectance_below_the_gap": 0.068, "electronic_polarisability_Å3_per_formula_unit": 18.5, "static_permittivity_tensor": [[7.94, 0, 0], [0, 9.29, 0], [0, 0, 8.15]], "electronic_permittivity_tensor": [[2.98, 0, 0], [0, 2.82, 0], [0, 0, 2.91]], "born_charges_e": [{"site": "Cs1", "mean": 1.49, "tensor": [[1.58, 0, 0], [0, 1.39, 0], [0, 0, 1.51]]}, {"site": "Cs2", "mean": 1.34, "tensor": [[1.32, 0, 0], [0, 1.32, 0.08], [0, -0.01, 1.38]]}, {"site": "I", "mean": 3.88, "tensor": [[4.63, 0, 0], [0, 3.34, 0], [0, 0, 3.66]]}, {"site": "O1", "mean": -1.62, "tensor": [[-1.39, 0, 0], [0, -2.26, 0], [0, 0, -1.2]]}, {"site": "O2", "mean": -1.59, "tensor": [[-1.42, 0, 0], [0, -1.29, -0.48], [0, -0.45, -2.05]]}, {"site": "O3", "mean": -1.63, "tensor": [[-2.31, 0.01, 0], [-0.06, -1.26, 0], [0, 0, -1.31]]}], "infrared_active_frequencies_cm-1": [46, 56, 62, 70, 72, 79, 90, 94, 100, 114, 124, 202, 358, 381, 407, 421, 643, 664, 718, 720, 731], "permittivity_that_each_adds": [0.18, 0.0, 0.31, 1.08, 0.39, 0.1, 0.53, 1.21, 0.89, 0.05, 0.02, 0.01, 0.14, 0.14, 0.11, 0.08, 0.0, 0.13, 0.1, 0.0, 0.08], "other_optical_frequencies_cm-1": [46, 46, 49, 52, 59, 60, 64, 65, 71, 73, 88, 92, 98, 107, 108, 112, 114, 130, 206, 360, 398, 408, 420, 440, 440, 640, 663, 720, 729, 740], "highest_polar_longitudinal_frequency_cm-1": 764}, "ground_state": {"method": "r²SCAN", "program": "dft", "energy_above_hull_meV_per_atom": 0, "magnetic_order": "none"}, "notes_on_the_results": {"notes": ["Of the 5.56 that the ions add to the mean permittivity, 1.21 comes from the vibration at 94 cm⁻¹ (kinetic energy 37% Cs, 36% I and 27% O), 1.08 from that at 70 cm⁻¹ (64% Cs, 22% O and 14% I) and 0.89 from that at 100 cm⁻¹ (39% Cs, 33% I and 28% O). The lowest vibration that adds 0.1 or more is at 46 cm⁻¹ (89% Cs), and adds 0.18. The polar vibrations' mean frequency, weighted by what each adds and taken over inverse squares, is 85 cm⁻¹.", "The lowest optical vibration's kinetic energy is 48% Cs and 45% O, and the highest one's 83% O and 17% I.", "The structure's symmetry forbids piezoelectricity."]}, "run_times": {"this_property": ["r²SCAN DFPT Γ-point phonons, permittivity and Born charges with their ground state (18 atoms, 36 k-points, further k-points of its own for the field's response): 55 s on 16 vCPUs (Intel Xeon)."]}}